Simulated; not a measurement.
{"formula": "Mg5ZnGa6", "space_group": "Immm", "property": "orbital make-up of the electronic states", "method": {"name": "r²SCAN, with Löwdin's projections of the states", "program": "our DFT code", "known_error": "In our tests on 61 crystals, our DFT code and VASP agreed within 0.05 eV on a centre and 1 point on a share nine times in ten, but another choice of orbitals often changes a share by 10 to 60% of itself, and typically moves a centre by 0.1 eV, or by 0.3 for an early metal's d and 0.7 for a metal's p."}, "notes": ["Our DFT code projects the states on free atoms' orbitals, made orthogonal by Löwdin's method, and our own script averages over energy, so counts and shares are approximate.", "A shell's centre is the mean energy of the middle 80% of its filled states, over all its element's atoms, and its marks are the means around their 10% and 90% points. Its count includes its share of the bonds, so a formally empty shell has one too.", "In our tests against measurement (in arXiv:1505.05245 and arXiv:2007.11150), r²SCAN put the d states of Zn and Cd 1.6 to 3.2 eV too high.", "Energies are from the Fermi level, and states are counted down to −17 eV. A shell may have gaps between its marks, so its centre is a mean and needn't be a level. Weight in a distant band can pull a mark far out, and the centre too.", "Densities of states are of both spins, and are converged to about 5%, except beside narrow peaks and in dips. Those at the Fermi level are averaged over about 0.1 eV, so beside a steep edge they take in its tail.", "The rest of the states lies in shells that aren't named, such as most elements' outer s, or in no orbital, as between the atoms. Most metals' empty p shells aren't projected on, so their neighbours' counts and shares take in part of that weight."], "structure": {"cell": {"a": 4.196, "b": 8.131, "c": 12.641}, "sites": [["Mg", "2a", 0, 0, 0], ["Mg", "4i", 0, 0, 0.3439], ["Mg", "4j", 0.5, 0, 0.1696], ["Zn", "2d", 0.5, 0, 0.5], ["Ga", "4h", 0, 0.2522, 0.5], ["Ga", "8l", 0, 0.2498, 0.1659]], "relaxed_in": "r²SCAN", "starting_structure": "a calculated one from the Alexandria database"}, "values": {"filled_shells": {"Zn 3d": {"electrons_per_atom": 10.0, "centre_eV": -7.71, "lower_mark_eV": -7.9, "upper_mark_eV": -7.4}, "Ga 4s": {"electrons_per_atom": 1.5, "centre_eV": -6.04, "lower_mark_eV": -9.3, "upper_mark_eV": -1.6}, "Ga 4p": {"electrons_per_atom": 2.7, "centre_eV": -3.3, "lower_mark_eV": -7.6, "upper_mark_eV": -0.7}}, "states_at_the_fermi_level_per_eV_per_atom": 0.32, "mean_states_per_eV_per_atom_in_ranges_from_the_fermi_level": {"−1.5 to 0 eV": 0.33, "−0.3 to 0 eV": 0.31, "0 to 0.3 eV": 0.32, "0 to 1.5 eV": 0.34}, "shares_at_the_fermi_level_percent": {"Ga 4p": 63, "Ga 4s": 14, "the rest": 23}, "states_at_the_fermi_level_per_eV_per_atom_of_its_element": {"Zn 3d": 0.011, "Ga 4s": 0.092, "Ga 4p": 0.41}}, "ground_state": {"method": "r²SCAN", "program": "our DFT code", "energy_above_hull_meV_per_atom": 70, "magnetic_order": "none"}, "notes_on_the_results": {"notes": ["Within 1.5 eV of the Fermi level the density of states, per eV and atom and averaged over about 0.1 eV, is highest (0.35) at −0.80 eV. Within 1.5 eV of the Fermi level it is lowest (0.30) at −0.30 eV."]}, "run_times": {"this_property": ["Our DFT code, r²SCAN single point with density of states (12 atoms, 10×10×10 k-mesh, 18×18×18 k-mesh for the density of states): 2.7 min on 16 vCPUs (Intel Xeon)."]}}